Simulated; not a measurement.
{"material": "amorphous Si₈₄Al₁₆ oxynitride with 60% N", "family": "silicate glasses and oxynitrides", "design": {"base": "Si", "second": "Al", "second_percent": 16, "third": null, "third_percent": 0, "fourth": null, "fourth_percent": 0, "nitrogen": 60}, "nominal_atomic_percent": {"Al": 6.46, "N": 35.78, "O": 23.85, "Si": 33.91}, "method": "One cell of this glass, which learned potentials quenched from the melt and DFT then relaxed. One cell's values scatter about the glass's. Springs kept the hot anions from pairing. So fast a quench leaves more disorder than a real glass has, and the composition may really crystallise or unmix. VASP then calculated the cells in r²SCAN+rVV10 at one k-point, without spin. A cell counts as relaxed if no force is over 0.15 eV/Å. A learned potential proposes how the ions follow a strain or a field, and directions in which it slides are pinned. That can leave one cell's modulus a fifth too high. The moduli are Voigt's averages, an upper bound. Neighbours are counted within 1.32 times the cation's usual distance to its three nearest anions, and their means are over the cations. The mean bond length averages each kind of bond's median. The formation energy is from the elements' crystals and molecules, whose runs had their own cutoff and k-meshes, with no correction. The electrons' responses are plain r²SCAN's. The spectrum is of independent electrons on a finer mesh, with the empty bands raised by HSE06's shift. Tauc's line is fitted where α is 30,000 to 200,000 per cm, and no gap is given where it ends well below the cells' lowest transitions. The index is at 633 nm, from ε∞ in a finite field, with that spectrum's dispersion.", "check_against_measurements": {"summary": "Against measurements on dense films and bulk glasses of oxides and oxynitrides, this method's mean error, and its root-mean-square error in a change, were: density 1% low and 5% (45 cases); Young's modulus 18% low and 21% (29 cases); index 1% high and 3% (34 cases); dielectric constant κ 3% low and 37% (76 cases); Tauc gap 13% low and 23% (31 cases, and 1 with no value). Over amorphous materials of all sorts, they were 1% high and 2% for 50 bond lengths, and 1% high and 13% for 53 coordination numbers. No formation energy or thermal conductivity was compared.", "properties": {"density": {"bar": "met", "least_change_taken_as_resolved": "12%"}, "Young's modulus": {"bar": "missed, with an error in a change of 21% (23% among films), against a bar of 11% and 64% for predicting no change", "least_change_taken_as_resolved": "26%"}, "refractive index": {"bar": "missed, with an error in a change of 4.1% among films, against a bar of 3.5% and 19% for predicting no change", "least_change_taken_as_resolved": "7%"}, "dielectric constant κ": {"bar": "missed, with an error in a change of 37% (45% among films), against a bar of 15% and 90% for predicting no change", "least_change_taken_as_resolved": "45%"}, "Tauc gap": {"bar": "missed, with an error in a change of 23%, against a bar of 9% and 39% for predicting no change", "least_change_taken_as_resolved": "26%"}, "mean bond length": {"bar": "missed, with an error in a change of 2.7% among films, against a bar of 2% and 22% for predicting no change", "least_change_taken_as_resolved": "4%"}, "mean coordination number": {"bar": "missed, with an error in a change of 13% (15% among films), against a bar of 10% and 69% for predicting no change", "least_change_taken_as_resolved": "17%"}}}, "atoms_in_the_cell": {"Al": 6, "N": 34, "O": 24, "Si": 33}, "density_g_per_cm3": 2.869, "youngs_modulus_gpa": 181.116, "mean_coordination": 4.026, "mean_bond_length_angstrom": 1.723, "formation_energy_ev_per_atom": -1.8, "bulk_modulus_gpa": 132.92, "shear_modulus_gpa": 71.143, "failures": [], "structure_from_the_learned_potential": {"cubic_cell_side_angstrom": 10.416, "positions_angstrom": {"Al": [[8.981, 4.715, 9.735], [2.662, 4.886, 0.664], [7.936, 2.624, 4.334], [4.638, 4.169, 2.846], [2.252, 1.445, 6.898], [6.465, 9.052, 7.289]], "N": [[2.651, 5.775, 9.487], [9.108, 3.609, 5.286], [4.851, 8.917, 8.107], [8.068, 6.655, 3.903], [0.567, 1.957, 6.439], [3.836, 8.626, 5.659], [4.775, 4.164, 8.958], [0.846, 7.983, 9.595], [1.994, 10.251, 0.685], [9.913, 7.869, 1.771], [0.255, 5.559, 3.423], [0.738, 1.741, 9.219], [10.329, 1.32, 1.454], [9.913, 8.875, 7.327], [3.57, 8.246, 0.102], [1.875, 6.401, 1.403], [9.406, 6.088, 6.266], [1.582, 4.387, 5.544], [6.892, 4.56, 6.846], [2.533, 1.342, 2.831], [9.445, 3.93, 8.086], [2.16, 10.095, 8.001], [3.737, 5.798, 6.916], [5.338, 6.564, 9.414], [7.502, 8.016, 6.323], [6.028, 2.239, 8.307], [6.355, 2.428, 5.169], [5.9, 7.903, 3.826], [1.665, 3.387, 1.026], [5.897, 4.944, 3.909], [9.201, 3.191, 0.326], [4.969, 0.197, 4.026], [2.922, 3.025, 7.575], [3.993, 0.836, 6.487]], "O": [[3.413, 8.808, 2.806], [8.809, 9.021, 10.247], [8.036, 2.208, 2.728], [2.789, 4.259, 3.167], [3.554, 1.434, 9.523], [8.667, 1.5, 7.653], [8.814, 6.855, 8.833], [4.517, 4.842, 1.152], [8.364, 9.311, 3.795], [6.193, 8.892, 0.141], [0.57, 9.911, 3.228], [6.528, 0.25, 6.418], [1.933, 7.644, 7.099], [7.176, 10.132, 8.626], [7.655, 0.819, 0.585], [9.78, 5.916, 0.428], [10.316, 7.844, 4.501], [4.906, 2.525, 2.566], [4.262, 3.761, 5.448], [6.588, 6.17, 1.558], [0.62, 2.805, 3.696], [7.089, 4.639, 9.793], [2.709, 6.56, 4.561], [4.56, 0.163, 1.39]], "Si": [[1.178, 0.427, 2.079], [10.094, 2.296, 7.888], [6.558, 6.359, 3.221], [7.473, 8.15, 4.603], [8.707, 4.574, 6.662], [4.506, 8.922, 4.052], [0.268, 6.369, 1.875], [5.007, 8.218, 9.645], [0.361, 3.156, 5.271], [5.877, 4.064, 5.415], [4.24, 2.555, 8.541], [0.359, 2.539, 0.307], [5.357, 1.064, 5.443], [8.981, 7.524, 7.222], [4.047, 5.677, 8.602], [2.088, 0.627, 9.537], [3.71, 9.665, 7.092], [5.829, 5.511, 0.264], [6.373, 3.94, 8.383], [9.678, 7.646, 10.275], [3.058, 7.146, 6.063], [2.181, 7.194, 10.31], [0.965, 8.656, 7.977], [8.698, 1.879, 1.32], [7.147, 1.12, 7.748], [9.843, 8.763, 3.23], [7.468, 9.834, 10.249], [3.046, 4.253, 6.445], [1.855, 2.883, 2.646], [4.266, 1.085, 2.702], [1.791, 5.312, 4.129], [9.593, 6.377, 4.579], [3.417, 9.426, 1.27]]}}, "structure_relaxed_by_dft": {"cubic_cell_side_angstrom": 10.41, "positions_angstrom": {"Al": [[8.977, 4.721, 9.735], [2.659, 4.883, 0.667], [7.935, 2.597, 4.343], [4.636, 4.165, 2.836], [2.258, 1.451, 6.892], [6.452, 9.032, 7.284]], "N": [[2.654, 5.774, 9.481], [9.102, 3.601, 5.286], [4.839, 8.921, 8.113], [8.061, 6.647, 3.901], [0.57, 1.958, 6.44], [3.853, 8.622, 5.653], [4.788, 4.17, 8.963], [0.847, 7.976, 9.585], [1.99, 10.248, 0.682], [9.909, 7.871, 1.779], [0.25, 5.551, 3.424], [0.729, 1.743, 9.218], [10.321, 1.32, 1.455], [9.904, 8.875, 7.32], [3.565, 8.232, 0.107], [1.871, 6.392, 1.407], [9.405, 6.081, 6.265], [1.581, 4.382, 5.537], [6.886, 4.561, 6.837], [2.538, 1.343, 2.822], [9.432, 3.928, 8.09], [2.157, 10.092, 7.994], [3.748, 5.801, 6.91], [5.346, 6.567, 9.402], [7.497, 8.002, 6.316], [6.029, 2.233, 8.304], [6.351, 2.427, 5.181], [5.898, 7.899, 3.81], [1.664, 3.384, 1.024], [5.89, 4.945, 3.904], [9.194, 3.198, 0.337], [4.97, 0.198, 4.016], [2.932, 3.029, 7.581], [3.983, 0.841, 6.477]], "O": [[3.405, 8.802, 2.804], [8.806, 9.022, 10.248], [8.02, 2.21, 2.728], [2.791, 4.262, 3.157], [3.549, 1.431, 9.52], [8.66, 1.494, 7.65], [8.803, 6.853, 8.829], [4.506, 4.84, 1.15], [8.357, 9.314, 3.796], [6.192, 8.882, 0.143], [0.568, 9.92, 3.245], [6.514, 0.24, 6.412], [1.939, 7.647, 7.09], [7.175, 10.115, 8.621], [7.647, 0.827, 0.579], [9.77, 5.925, 0.432], [10.304, 7.839, 4.508], [4.915, 2.526, 2.554], [4.251, 3.762, 5.444], [6.59, 6.144, 1.549], [0.621, 2.806, 3.692], [7.094, 4.636, 9.786], [2.707, 6.555, 4.562], [4.562, 0.156, 1.382]], "Si": [[1.177, 0.423, 2.08], [10.087, 2.295, 7.886], [6.556, 6.353, 3.211], [7.466, 8.145, 4.597], [8.701, 4.57, 6.662], [4.508, 8.918, 4.044], [0.267, 6.372, 1.883], [5.0, 8.214, 9.646], [0.36, 3.152, 5.267], [5.869, 4.071, 5.408], [4.244, 2.558, 8.552], [0.355, 2.542, 0.31], [5.346, 1.068, 5.434], [8.978, 7.518, 7.212], [4.05, 5.679, 8.597], [2.078, 0.627, 9.533], [3.706, 9.663, 7.087], [5.82, 5.497, 0.25], [6.38, 3.935, 8.374], [9.677, 7.647, 10.264], [3.069, 7.145, 6.058], [2.177, 7.185, 10.307], [0.964, 8.651, 7.968], [8.692, 1.884, 1.323], [7.141, 1.107, 7.738], [9.84, 8.767, 3.24], [7.462, 9.83, 10.246], [3.038, 4.254, 6.449], [1.858, 2.88, 2.643], [4.273, 1.085, 2.692], [1.79, 5.308, 4.121], [9.587, 6.365, 4.576], [3.411, 9.42, 1.267]]}}, "run_times": ["melt and quench on the learned potential PET-MAD-S 1.6 (with VASP's single points, to correct its pressure), 6 runs (97 to 104 atoms): 4,328 to 9,975 s each on 4 vCPUs (AMD EPYC, Intel Xeon).", "r²SCAN+rVV10 relaxation in VASP, 6 runs (97 to 104 atoms): 237 to 324 s each on 16 vCPUs (AMD EPYC, Intel Xeon).", "r²SCAN response to a field in VASP, 4 runs (99 to 104 atoms): 516 to 1,308 s each on 16 vCPUs (AMD EPYC, Intel Xeon).", "r²SCAN+rVV10 force constants in VASP, 4 runs (99 to 104 atoms): 368 to 722 s each on 16 vCPUs (AMD EPYC).", "r²SCAN+rVV10 elastic constants in VASP, 6 runs (97 to 104 atoms): 475 to 912 s each on 16 vCPUs (AMD EPYC, Intel Xeon).", "HSE06 levels in VASP, 4 runs (99 to 104 atoms): 88 to 159 s each on 16 vCPUs (AMD EPYC, Intel Xeon).", "r²SCAN optical spectrum in VASP, 4 runs (99 to 104 atoms): 246 to 602 s each on 16 vCPUs (AMD EPYC, Intel Xeon)."]}